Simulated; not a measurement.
{"step": "CH3CH(CH2)OH* → CH3CH(CH)OH* + H*", "face": "Rh(111)", "about": "Part of a network of reactions for the thermal atomic layer deposition of Rh on itself. The slab was cut from the crystal at rev-vdW-DF2's lattice (a = 3.811 Å), and is 6.6 Å thick, with its lowest 50% of atoms held. In rev-vdW-DF2's tests of this slab with Cl, CO and an adatom, a finer k-mesh than the energies' moved an energy of adsorption by up to 0.01 eV (0.6%), a wider cell (where the site was the same) by 0.04 eV (2.1%), and more held layers by 0.06 eV (3.0%), where the percentages are of those energies' mean size. The clean slab has no moment in rev-vdW-DF2, but r²SCAN+rVV10 has a magnetic state that is 3 meV an atom lower, which isn't used.", "method": "Plane-wave PAW DFT in our DFT code. rev-vdW-DF2 made the structures and vibrations, from starts that learned potentials proposed, and r²SCAN+rVV10, optB88-vdW and RPBE are single points on those structures. optB88-vdW is close kin to rev-vdW-DF2, so their agreement shows little, and RPBE has no dispersion, so it binds large fragments too weakly. A star marks what is adsorbed. Each fragment is alone in its cell on a clean face, where a film that grows is crowded and rough. Energies are electronic, with no zero-point energy unless they say so. The slab is Rh64, with its lowest 32 atoms held, in a cell of 1.01 nm² by 25 Å, with a dipole correction. Its k-mesh is 2×2 shifted for structures and 3×3 shifted for energies, which are extrapolated from a Gaussian smearing of 0.2 eV. Each energy had a search for lower electronic states. rev-vdW-DF2's also tested for a magnet, and the other methods have spin only where it found one. Wavenumbers are with the slab held still, so by the reduced mass the stretch of a bond to one of its atoms is too low, by up to about half where that atom is much the lighter. Reactants and products are each at their lowest found, and apart, from runs that aren't among those timed here. Atoms count as bonded within 1.22 times the sum of their covalent radii plus 0.1 Å, and hollows of different stacking aren't told apart.", "search": "The learned potential PET-MAD began 18 scans and 40 guesses with the bonds half made, and refined the lowest, which it also tried at 24 other places. Another learned potential climbed from 32 copies of the lowest tops. DFT tried 3 of the lowest paths, and a lower one may exist. Moves between sites and conformers are taken to be faster than the step. One calculator jumped between all these structures, which is the likely cause of any warning on its trajectory's energy.", "known_errors": ["Against 15 barriers of small molecules on Ru, Rh, Ir and NiAl, derived from measurements (three are those of functionals that match molecular beams, one of them RPBE), the mean absolute error was 0.41 eV (46% of the mean size) in rev-vdW-DF2, 0.50 (55%) in r²SCAN+rVV10, 0.35 (39%) in optB88-vdW and 0.16 (18%) in RPBE. On average rev-vdW-DF2 put the 7 from the gas 0.56 eV (77%) too low, the 5 splittings on the surface 0.29 eV (31%) too low and the 3 recombinations 0.28 eV (22%) too high. In rev-vdW-DF2, 29 differences between them of over 0.2 eV (0.87 on average) were 58% off, and 86% had the right sign. So rev-vdW-DF2 missed our pass mark (0.2 eV and 25%, with differences under 50% off and 85% right in sign). RPBE met it. Trends between faces are barely tested. No measured case had a halogen, a precursor or a large ligand, or was on Mo or a silicide.", "A random 162 steps were searched again on PET-MAD alone, about three times as hard and from another seed. In rev-vdW-DF2 its top was over 0.1 eV lower (about 14% of a typical barrier) in 24, and that much higher in 11. Only 10 of the lower ones were converged saddles that lead to the products, and those were at most 0.5 eV lower.", "As a test of the program alone, VASP made r²SCAN+rVV10 single points on the same structures for 1099 steps of smaller fragments without spin. Its barriers differed from our DFT code's by a mean 0.004 eV (0.6% of their mean size), and by at most 0.03."], "outcome": "The top is a saddle that was converged on DFT's forces, with a negative curvature along its mode. DFT relaxations from its two sides gave the structures before and after it. Those could stop at 0.05 eV/Å, so either may be a shelf and no true minimum.", "top_above_the_reactants_eV": {"rev-vdW-DF2": 0.35, "r²SCAN+rVV10": 0.3, "optB88-vdW": 0.45, "RPBE": 0.56, "range": "0.26 eV, 63% of their mean size (0.15 eV without RPBE)"}, "reaction_energy_eV": {"rev-vdW-DF2": -0.2, "r²SCAN+rVV10": -0.28, "optB88-vdW": -0.09, "RPBE": 0.01, "range": "0.29 eV, 200% of their mean size (0.19 eV without RPBE)", "signs": "too near zero to tell"}, "rates": {"about": "By transition-state theory, at kT/h over the highest in free energy of the top and the two sides, with no tunnelling, diffusion or count of equivalent paths. Where two fragments meet, a constant is per site, and is to be multiplied by both coverages. The adsorbate's atoms vibrate harmonically on a rigid slab, with imaginary modes and those under 50 cm⁻¹ raised to that, which understates the entropy of what is loosely bound.", "°C": [200, 300, 400], "forward": {"rev-vdW-DF2_zero_point_change_to_the_top_eV": -0.14, "rev-vdW-DF2_prefactor_over_the_top_at_300_°C_per_s": "2.9e+12", "log10_rate_constant_per_s": {"rev-vdW-DF2": [10.2, 10.6, 11.0], "r²SCAN+rVV10": [10.7, 11.1, 11.3], "optB88-vdW": [9.1, 9.8, 10.2], "RPBE": [8.0, 8.8, 9.4], "range": [2.7, 2.3, 1.9], "range_without_RPBE": [1.6, 1.3, 1.1]}}, "backward": {"rev-vdW-DF2_zero_point_change_to_the_top_eV": 0.01, "rev-vdW-DF2_prefactor_over_the_top_at_300_°C_per_s": "7.5e+12", "log10_rate_constant_per_s": {"rev-vdW-DF2": [6.8, 7.9, 8.7], "r²SCAN+rVV10": [6.4, 7.6, 8.4], "optB88-vdW": [6.9, 8.0, 8.7], "RPBE": [6.8, 7.9, 8.7], "range": [0.5, 0.4, 0.3], "range_without_RPBE": [0.5, 0.4, 0.3]}}}, "in_rev-vdW-DF2": {"apart": {"CH3CH(CH2)OH*": "C to 1 Rh; O to 1 Rh", "CH3CH(CH)OH*": "C to 2 Rh; O to 1 Rh", "H*": "H to 3 Rh"}, "along_the_path": {"before": {"eV_against_the_top_on_the_structures_mesh": -0.23, "parting_C1–H3_Å": 1.15, "bonded": "C to 2 Rh; H to 1 Rh; O to 1 Rh"}, "top": {"eV_against_the_top_on_the_structures_mesh": 0.0, "parting_C1–H3_Å": 1.57, "bonded": "C to 2 Rh; H to 1 Rh; O to 1 Rh"}, "after": {"eV_against_the_top_on_the_structures_mesh": -0.59, "parting_C1–H3_Å": 2.91, "bonded": "C to 2 Rh; H to 3 Rh; O to 1 Rh"}}, "at_the_top": {"bonds_to_the_slab_Å": {"C1–Rh(s)": [2.09, 2.11], "H3–Rh(s)": [1.61], "O10–Rh(s)": [2.24]}, "own_bonds_Å": {"C1–C4": 1.52, "C4–C6": 1.52, "C4–O10": 1.46}, "bader_charge_e": -0.14, "bader_charges_e": {"C1": -0.23, "C4": 0.44, "C6": 0.03, "O10": -1.02}, "work_function_eV": {"clean": 5.43, "with_it": 4.52}, "d_band_centre_of_the_bonded_atoms_when_clean_eV": -1.77, "largest_move_of_a_slab_atom_Å": 0.16, "wavenumbers_cm-1": "759i 84 99 116 207 226 245 358 402 483 517 557 604 797 897 928 982 1017 1085 1178 1207 1260 1323 1353 1422 1424 1915 2873 2892 2926 3001 3031 3468", "structure_Å": "C1 0.00 0.00 1.74; H2 0.14 -0.97 2.25; H3 -1.56 -0.18 1.74; C4 0.11 1.09 2.80; H5 -0.62 0.89 3.61; C6 1.50 1.19 3.40; H7 1.51 1.92 4.22; H8 2.22 1.51 2.63; H9 1.83 0.21 3.78; O10 -0.22 2.41 2.26; H11 -1.20 2.51 2.26; Rh(s) -1.40 0.10 0.16; Rh(s) 1.28 0.10 0.10; Rh(s) -0.03 2.49 0.03"}}, "run_times": ["a search for a fragment's poses with the learned potential PET-MAD (75 atoms): 522 s on 16 vCPUs (AMD EPYC).", "a search for a step's saddles with the learned potential PET-MAD (75 atoms): 757 s on 16 vCPUs (AMD EPYC).", "rev-vdW-DF2 search for a saddle and its ends in our DFT code, with the learned potential PET-MAD choosing the steps (75 atoms): 702 s on 16 vCPUs (AMD EPYC).", "rev-vdW-DF2 relaxation of a slab in our DFT code (64 atoms): 27 s on 16 vCPUs (AMD EPYC).", "rev-vdW-DF2 single point on a slab in our DFT code, with a search for lower electronic states, 3 runs (64 to 75 atoms): 18 to 365 s each on 16 vCPUs (AMD EPYC).", "r²SCAN+rVV10 single point on a slab in our DFT code, with a search for lower electronic states, 2 runs (64 to 75 atoms): 101 to 246 s each on 16 vCPUs (AMD EPYC).", "optB88-vdW single point on a slab in our DFT code, with a search for lower electronic states, 2 runs (64 to 75 atoms): 40 to 95 s each on 16 vCPUs (AMD EPYC).", "RPBE single point on a slab in our DFT code, with a search for lower electronic states, 2 runs (64 to 75 atoms): 29 to 57 s each on 16 vCPUs (AMD EPYC).", "searches for saddles and their ends with a learned potential, and not DFT (75 atoms): 10 s on one shared H100.", "rev-vdW-DF2 force constants of an adsorbate by finite differences in our DFT code, 2 runs (75 atoms): 398 to 655 s each on 16 vCPUs (AMD EPYC)."]}